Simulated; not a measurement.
{"formula": "SrCaCuO3", "space_group": "C2/m", "property": "effective masses", "method": {"name": "r²SCAN without spin–orbit coupling or phonons, as the bare bands' conductivity masses, averaged over each edge's carriers at 300 K", "program": "The DFT code and BoltzTraP2 26.3.1", "known_error": "We have no test on magnets, whose masses depend strongly on the functional."}, "notes": ["A carrier's mass is the harmonic mean over directions.", "The distance to the next band is the least at one k-point, among the states within 0.1 eV of the edge.", "The masses are averaged over magnetic domains.", "The moments are held in their order, which a real crystal may have lost at 300 K. Another order, even of nearly the same energy, can halve or double a heavy mass.", "Values are capped at 50 mₑ. A heavier mass is only rough, and the interpolation's noise can make it far too light.", "The remaining notes are on the crystal's structure and ground state.", "r²SCAN can choose the wrong magnetic order, or give one to a crystal that really has none."], "caution": "Some of these results are doubtful; see the notes after them.", "values": {"electron_mass_mₑ": 1.9, "electron_masses_by_direction_mₑ": {"along b": 0.78, "at 4° from the normal to the bc plane": 3.7, "at 4° from c": 38}, "electron_density_of_states_mass_mₑ": 4.9, "effective_density_of_conduction_states_at_300_K_per_cm3": 2.7e+20, "distance_to_the_next_conduction_band_of_its_spin_eV": 0.02, "hole_mass_mₑ": 0.82, "hole_masses_by_direction_mₑ": {"along b": 0.29, "at 6° from a": 6.4, "at 6° from the normal to the ab plane": "over 50"}, "hole_density_of_states_mass_mₑ": 3.4, "effective_density_of_valence_states_at_300_K_per_cm3": 1.6e+20, "distance_to_the_next_valence_band_of_its_spin_eV": 0.03}, "structure": {"cell": {"a": 12.828, "b": 3.841, "c": 6.774, "beta": 105.24}, "sites": [["Sr", "4i", 0.1471, 0, 0.0754], ["Ca", "4i", 0.1492, 0, 0.5721], ["Cu", "4i", 0.4987, 0, 0.7318], ["O", "4i", 0.0008, 0, 0.2675], ["O", "4i", 0.3404, 0, 0.6593], ["O", "4i", 0.3445, 0, 0.184]], "relaxed_in": "r²SCAN", "starting_structure": "a calculated one from the Alexandria database"}, "ground_state": {"method": "r²SCAN", "program": "dft", "energy_above_hull_meV_per_atom": 8, "magnetic_order": "antiferromagnetic"}, "notes_on_the_results": {"notes": ["Holes: 0.29 mₑ along b, 6.39 at 6° from a and 83 at 6° from the normal to the ab plane, with a harmonic mean of 0.82. Their density-of-states mass, with all bands and valleys, is 3.42 mₑ. At the edge's own wavevector, the next band of its spin lies 0.07 eV lower. Among the states within 0.1 eV of the edge, that vertical distance falls to about 0.03 eV.", "The gap of these bands, 1.14 eV, is well under HSE06's, 3.15, but HSE06 can overstate the gaps of such compounds, so either may be the nearer.", "The magnetic cell is twice as large as the crystal's primitive cell. That folds the bands, so the next band can be the same one, brought from another wavevector.", "The remaining notes are on the crystal's structure and ground state.", "Without a U, the gap in r²SCAN of a compound with moments on an open d shell can be several times too narrow."]}, "run_times": {"this_property": ["r²SCAN single point with band energies, 6 runs (24 atoms, 140 k-points, spin-polarised): from 40 s (bands at 1 k-point) to 80 s (bands at 320 k-points) on 16 vCPUs (AMD EPYC), summing to 6.8 min.", "BoltzTraP2, band interpolation and Boltzmann transport (24 atoms, 8 bands, 610 irreducible k-points): 7 s on 4 vCPUs (Intel Xeon).", "Together these used 1.8 vCPU-hours."]}}